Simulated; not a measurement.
{"formula": "Ag7AsS6", "space_group": "P2_13", "property": "each d shell's own U and V, and the gap and moments with them", "method": {"name": "linear response for U and V in r²SCAN, starting from the crystal as relaxed in r²SCAN", "program": "dft", "settings": {"element": "Ag"}, "run_in": "r²SCAN+U+V", "as_run": ["Linear response in the DFT code, in r²SCAN, gives this crystal no U. Ag has a full d shell, with every orbital at least 95% filled, and a full shell barely responds to a shift of its levels, so that a U from it would mean nothing."], "in_general": "U, the repulsion within a d shell, and V, that with the ligands' p shells, come from their occupations' response to shifted levels, self-consistently in r²SCAN, on the ground state's structure and magnetic order. A U belongs to its functional and orbitals, here the 2+ ions'. Gaps missed measured ones by 0.4 eV on average in chlorides, bromides and chalcogenides, and 1 in oxides. MnF₂'s is over 3 eV too narrow. The DFT code calculates the states, their responses and each U and V. Our own scripts take means, gaps and orbitals' shares from its outputs, and the middle of any V that it gives only as a range."}, "structure": {"cell": {"a": 10.51}, "sites": [["Ag", "4a", 0.349, 0.349, 0.349], ["Ag", "12b", 0.0126, 0.2792, 0.0097], ["Ag", "12b", 0.0742, 0.8998, 0.7353], ["As", "4a", 0.7482, 0.7482, 0.7482], ["S", "4a", 0.217, 0.217, 0.217], ["S", "4a", 0.4819, 0.4819, 0.4819], ["S", "4a", 0.8691, 0.8691, 0.8691], ["S", "12b", 0.1294, 0.1219, 0.8631]], "relaxed_in": "r²SCAN", "starting_structure": "a measured one from the Crystallography Open Database"}, "values": {"mean_U_by_linear_response_in_r²SCAN_in_eV": null, "mean_V_to_the_ligands_by_linear_response_in_r²SCAN_in_eV": null, "band_gap_by_r²SCAN+U+V_in_eV": null, "band_gap_by_r²SCAN+U_with_its_own_U_and_no_V_in_eV": null, "largest_moment_of_an_atom_by_r²SCAN+U+V_in_μB": null}, "notes_on_the_results": {"notes": ["Linear response in the DFT code, in r²SCAN, gives this crystal no U. Ag has a full d shell, with every orbital at least 95% filled, and a full shell barely responds to a shift of its levels, so that a U from it would mean nothing."]}, "run_times": {"this_calculation": ["r²SCAN+U+V ground state (56 atoms, 2×2×2 k-mesh): 36 s on 60 vCPUs (AMD EPYC)."]}}